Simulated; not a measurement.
{"step": "Al(C2H5)(Cp)* → Al(C2H5)* + (Cp)*", "abbreviations": {"Cp": "cyclopentadienyl, C5H5"}, "face": "IrAl(110)", "about": "Part of a network of reactions for the thermal atomic layer deposition of IrAl on itself. The slab was cut from the crystal at rev-vdW-DF2's lattice (a = 3.006 Å), and is 6.5 Å thick, with its lowest 50% of atoms held and Al and Ir outermost. In rev-vdW-DF2 it had the lowest surface energy, by only 1 to 3%, of 8 endings of 5 low-index faces that aren't polar, each in its smallest cell, at chemical potentials midway between those of the film's equilibria with its two neighbouring solids. In rev-vdW-DF2's tests of this slab with Cl, CO and an adatom, a finer k-mesh than the energies' moved an energy of adsorption by up to 0.04 eV (2.2%), a wider cell (where the site was the same) by 0.02 eV (1.0%), and more held layers by 0.08 eV (4.1%), where the percentages are of those energies' mean size.", "method": "Plane-wave PAW DFT in our DFT code. rev-vdW-DF2 made the structures and vibrations, from starts that learned potentials proposed, and r²SCAN+rVV10, optB88-vdW and RPBE are single points on those structures. optB88-vdW is close kin to rev-vdW-DF2, so their agreement shows little, and RPBE has no dispersion, so it binds large fragments too weakly. A star marks what is adsorbed. Each fragment is alone in its cell on a clean face, where a film that grows is crowded and rough. Energies are electronic, with no zero-point energy unless they say so. The slab is Al32Ir32, with its lowest 32 atoms held, in a cell of 1.02 nm² by 25 Å, with a dipole correction. Its k-mesh is 2×2 shifted for structures and 3×3 for energies, which are extrapolated from a Gaussian smearing of 0.2 eV. Each energy had a search for lower electronic states. rev-vdW-DF2's also tested for a magnet, and the other methods have spin only where it found one. Wavenumbers are with the slab held still, so by the reduced mass the stretch of a bond to one of its atoms is too low, by up to about half where that atom is much the lighter. Reactants and products are each at their lowest found, and apart, from runs that aren't among those timed here. Atoms count as bonded within 1.22 times the sum of their covalent radii plus 0.1 Å, and hollows of different stacking aren't told apart.", "search": "The learned potential PET-MAD began 32 scans, and refined the lowest, which it also tried at 24 other places. Another learned potential climbed from 32 copies of the lowest tops. DFT tried 1 of the lowest paths, and a lower one may exist. Moves between sites and conformers are taken to be faster than the step. One calculator jumped between all these structures, which is the likely cause of any warning on its trajectory's energy.", "known_errors": ["Against 15 barriers of small molecules on Ru, Rh, Ir and NiAl, derived from measurements (three are those of functionals that match molecular beams, one of them RPBE), the mean absolute error was 0.41 eV (46% of the mean size) in rev-vdW-DF2, 0.50 (55%) in r²SCAN+rVV10, 0.35 (39%) in optB88-vdW and 0.16 (18%) in RPBE. On average rev-vdW-DF2 put the 7 from the gas 0.56 eV (77%) too low, the 5 splittings on the surface 0.29 eV (31%) too low and the 3 recombinations 0.28 eV (22%) too high. In rev-vdW-DF2, 29 differences between them of over 0.2 eV (0.87 on average) were 58% off, and 86% had the right sign. So rev-vdW-DF2 missed our pass mark (0.2 eV and 25%, with differences under 50% off and 85% right in sign). RPBE met it. Trends between faces are barely tested. No measured case had a halogen, a precursor or a large ligand, or was on Mo or a silicide.", "In all 26 whole reactions that were checked against tabulated enthalpies (of metal halides, carbonyls and RuO₄), all four methods put the way from the gaseous precursor to the film too far uphill, by a mean 1.6 to 1.9 eV a molecule (47% to 57% of the mean size). Their spread doesn't show this error, and how it's shared among the steps is unknown.", "A random 162 steps were searched again on PET-MAD alone, about three times as hard and from another seed. In rev-vdW-DF2 its top was over 0.1 eV lower (about 14% of a typical barrier) in 24, and that much higher in 11. Only 10 of the lower ones were converged saddles that lead to the products, and those were at most 0.5 eV lower.", "As a test of the program alone, VASP made r²SCAN+rVV10 single points on the same structures for 1099 steps of smaller fragments without spin. Its barriers differed from our DFT code's by a mean 0.004 eV (0.6% of their mean size), and by at most 0.03."], "outcome": "The top is a saddle that was converged on DFT's forces, with a negative curvature along its mode. DFT relaxations from its two sides gave the structures before and after it. Those could stop at 0.05 eV/Å, so either may be a shelf and no true minimum.", "top_above_the_reactants_eV": {"r²SCAN+rVV10": 1.4, "optB88-vdW": 1.19, "RPBE": 1.12}, "reaction_energy_eV": {"rev-vdW-DF2": 0.18, "r²SCAN+rVV10": 0.32, "optB88-vdW": 0.1, "RPBE": -0.07, "range": "0.39 eV, 233% of their mean size (0.22 eV without RPBE)", "signs": "differ, but only by RPBE's"}, "rates": {"about": "By transition-state theory, at kT/h over the highest in free energy of the top and the two sides, with no tunnelling, diffusion or count of equivalent paths. Where two fragments meet, a constant is per site, and is to be multiplied by both coverages. The adsorbate's atoms vibrate harmonically on a rigid slab, with imaginary modes and those under 50 cm⁻¹ raised to that, which understates the entropy of what is loosely bound.", "°C": [200, 300, 400], "forward": {"rev-vdW-DF2_zero_point_change_to_the_top_eV": -0.02, "rev-vdW-DF2_prefactor_over_the_top_at_300_°C_per_s": "1.8e+13", "log10_rate_constant_per_s": {"rev-vdW-DF2": [0.2, 2.5, 4.1], "r²SCAN+rVV10": [-1.5, 1.1, 3.0], "optB88-vdW": [0.7, 3.0, 4.5], "RPBE": [1.5, 3.6, 5.1], "range": [3.0, 2.5, 2.1], "range_without_RPBE": [2.2, 1.9, 1.5]}}, "backward": {"rev-vdW-DF2_zero_point_change_to_the_top_eV": -0.02, "rev-vdW-DF2_prefactor_over_the_top_at_300_°C_per_s": "1.1e+12", "log10_rate_constant_per_s": {"rev-vdW-DF2": [1.0, 2.9, 4.3], "r²SCAN+rVV10": [0.8, 2.8, 4.1], "optB88-vdW": [0.7, 2.7, 4.1], "RPBE": [-0.4, 1.8, 3.3], "range": [1.4, 1.1, 1.0], "range_without_RPBE": [0.3, 0.2, 0.2]}}}, "in_rev-vdW-DF2": {"apart": {"Al(C2H5)(Cp)*": "Al to 2 Al and 2 Ir; C to 1 Ir (×4); C to 1 Al", "Al(C2H5)*": "Al to 2 Al and 2 Ir", "(Cp)*": "C to 1 Ir (×3); C to 1 Al"}, "along_the_path": {"before": {"eV_against_the_top_on_the_structures_mesh": -1.18, "parting_Al1–C15_Å": 2.23, "bonded": "Al to 2 Al and 2 Ir; C to 1 Ir (×4); C to 1 Al"}, "top": {"eV_against_the_top_on_the_structures_mesh": 0.0, "parting_Al1–C15_Å": 4.6, "bonded": "Al to 2 Al and 2 Ir; C to 1 Ir (×4); C to 1 Al"}, "after": {"eV_against_the_top_on_the_structures_mesh": -0.02, "parting_Al1–C15_Å": 4.97, "bonded": "Al to 2 Al and 2 Ir; C to 1 Ir (×4); C to 1 Al"}}, "at_the_top": {"bonds_to_the_slab_Å": {"Al1–Ir(s)": [2.52, 3.04], "Al1–Al(s)": [2.58, 2.61], "C9–Ir(s)": [2.24], "C11–Ir(s)": [2.25], "C13–Ir(s)": [2.27], "C15–Al(s)": [2.06], "C17–Ir(s)": [2.28]}, "own_bonds_Å": {"Al1–C2": 1.97, "C2–C5": 1.54, "C9–C11": 1.5, "C11–C13": 1.44, "C13–C15": 1.49, "C9–C17": 1.44, "C15–C17": 1.49}, "bader_charge_e": 0.15, "bader_charges_e": {"Al1": 1.6, "C2": -0.67, "C5": 0.03, "C9": -0.15, "C11": -0.15, "C13": -0.11, "C15": -0.46, "C17": -0.11}, "work_function_eV": {"clean": 5.22, "with_it": 4.27}, "d_band_centre_of_the_bonded_atoms_when_clean_eV": -1.69, "largest_move_of_a_slab_atom_Å": 0.27, "wavenumbers_cm-1": "20i 43 50 80 133 136 158 165 221 227 272 281 346 368 582 583 601 609 710 750 761 830 840 887 898 904 926 927 944 951 966 1024 1026 1155 1208 1215 1226 1257 1315 1337 1364 1391 1444 1452 2921 2925 2965 2978 2988 3041 3058 3067 3081 3084", "structure_Å": "Al1 0.00 0.00 1.75; C2 0.02 0.26 3.70; H3 -1.01 0.39 4.06; H4 0.41 -0.65 4.18; C5 0.88 1.48 4.09; H6 0.50 2.41 3.63; H7 1.92 1.37 3.74; H8 0.91 1.63 5.18; C9 5.79 -3.27 1.94; H10 6.12 -4.20 2.40; C11 6.67 -2.06 1.93; H12 7.66 -2.09 2.39; C13 5.81 -0.90 2.02; H14 6.15 0.04 2.46; C15 4.39 -1.33 2.11; H16 3.74 -0.86 2.86; C17 4.42 -2.81 2.02; H18 3.63 -3.43 2.46; Al(s) -1.29 -1.14 -0.22; Al(s) 0.63 1.53 -0.22; Ir(s) -1.95 1.38 -0.13; Ir(s) 1.30 -1.03 -0.15; Ir(s) 4.89 -3.50 -0.10; Ir(s) 6.58 -1.11 -0.10; Al(s) 3.86 -0.96 0.15"}}, "doubts": ["Some of these results are doubtful; see the notes after them."], "notes_on_the_results": {"doubts": ["Al(C2H5)(Cp)* has a ring that lies on the slab, and holds its Al by only one carbon, so it's well on the way to splitting."]}, "run_times": ["a search for a fragment's poses with the learned potential PET-MAD (82 atoms): 877 s on 16 vCPUs (Intel Xeon).", "a search for a step's saddles with the learned potential PET-MAD (82 atoms): 804 s on 16 vCPUs (AMD EPYC).", "rev-vdW-DF2 search for a saddle and its ends in our DFT code, with the learned potential PET-MAD choosing the steps, 3 runs (82 atoms): 278 to 3,252 s each on 16 vCPUs (AMD EPYC, Intel Xeon).", "rev-vdW-DF2 relaxation of a slab in our DFT code (64 atoms): 18 s on 16 vCPUs (AMD EPYC).", "rev-vdW-DF2 single point on a slab in our DFT code, with a search for lower electronic states, 3 runs (64 to 82 atoms): 13 to 218 s each on 16 vCPUs (AMD EPYC).", "r²SCAN+rVV10 single point on a slab in our DFT code, with a search for lower electronic states, 2 runs (64 to 82 atoms): 79 to 82 s each on 16 vCPUs (AMD EPYC).", "optB88-vdW single point on a slab in our DFT code, with a search for lower electronic states, 2 runs (64 to 82 atoms): 30 to 36 s each on 16 vCPUs (AMD EPYC).", "RPBE single point on a slab in our DFT code, with a search for lower electronic states, 2 runs (64 to 82 atoms): 19 to 39 s each on 16 vCPUs (AMD EPYC).", "searches for saddles and their ends with a learned potential, and not DFT (82 atoms): 8 s on one shared H100.", "rev-vdW-DF2 relaxation of a held top in our DFT code, with the learned potential PET-MAD choosing the steps (82 atoms): 46 s on 16 vCPUs (AMD EPYC).", "rev-vdW-DF2 force constants of an adsorbate by finite differences in our DFT code, 3 runs (82 atoms): 387 to 679 s each on 16 vCPUs (AMD EPYC, Intel Xeon)."]}